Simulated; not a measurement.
{"formula": "K3BiBr6", "space_group": "P2_1/c", "property": "Bader charges", "method": {"name": "r²SCAN+rVV10, with Bader's analysis of the density", "program": "our DFT code", "known_error": "In our tests on over 100 crystals, our DFT code's and VASP's mean charges of an element differed by 0.01 e in the median, and by about 0.3 e at most, in perchlorates, where our DFT code's match a calculation with all the electrons."}, "notes": ["A Bader charge is not an oxidation state: in a salt it's usually smaller, and in an alloy it also counts how the atoms share the space.", "Our own script averages the atoms' charges, and gives any maximum of the density on a bond between two like atoms of a non-metal or metalloid to those atoms.", "The values leave out spin–orbit coupling.", "The remaining notes are on the crystal's structure and ground state.", "Without spin–orbit coupling, the gap in r²SCAN+rVV10 of a compound of Pb, Bi or Po can be far wider than the real one, as it is in PbTe and Bi₂Te₃.", "With spin–orbit coupling a gap in r²SCAN+rVV10 is usually too narrow, so it needn't be nearer the real one than the gap without."], "values": {"mean_charges_e": {"K": 0.85, "Bi": 1.55, "Br": -0.68}, "mean_basin_volumes_Å3": {"K": 22.1, "Bi": 21.7, "Br": 43.8}}, "structure": {"cell": {"a": 7.556, "b": 8.419, "c": 13.155, "beta": 122.73}, "sites": [["K", "2a", 0, 0, 0], ["K", "4e", 0.204, 0.0971, 0.7451], ["Bi", "2d", 0.5, 0, 0.5], ["Br", "4e", 0.1279, 0.1705, 0.4397], ["Br", "4e", 0.2687, 0.707, 0.4244], ["Br", "4e", 0.4095, 0.0576, 0.2621]], "relaxed_in": "r²SCAN+rVV10", "starting_structure": "a calculated one from the Open Quantum Materials Database"}, "ground_state": {"method": "r²SCAN+rVV10", "program": "our DFT code", "energy_above_hull_meV_per_atom": 17, "magnetic_order": "none"}, "run_times": {"this_property": ["Our DFT code, r²SCAN+rVV10 single point with Bader charges (20 atoms, 60 k-points): 26 s on 16 vCPUs (Intel Xeon)."]}}